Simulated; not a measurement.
{"formula": "Ba2UTiTe7", "space_group": "Pnma", "property": "band gap", "method": {"name": "HSE06, without phonons or spin–orbit coupling", "program": "dft", "known_error": "In our tests HSE06 left no gap in two magnets that are measured to have one of about 1 eV or more."}, "notes": ["The calculation keeps the crystal's symmetry, so it could miss a gap that needs orbitals or charges to order, or atoms to pair.", "The remaining notes are on the crystal's structure and ground state.", "A partly filled 5f shell has several states in r²SCAN, and a calculation can end in one that is up to 0.1 eV per atom above the lowest, with another gap and another ranking of the magnetic orders. In our tests, r²SCAN's volumes for metals with moments on uranium ran from 4% too small to 7% too large.", "DFT can miss strong correlation in the 5f bands of uranium, so the real states at the Fermi level may be quite different.", "r²SCAN+rVV10 can give a metal moments that are too large, or that the real one lacks, and can choose the wrong order."], "caution": "Some of these results are doubtful; see the notes after them.", "values": {"band_gap_eV": 0.0}, "structure": {"cell": {"a": 12.619, "b": 6.185, "c": 18.762}, "sites": [["Ba", "4c", 0.0554, 0.25, 0.2254], ["Ba", "4c", 0.174, 0.25, 0.5591], ["U", "4c", 0.2076, 0.25, 0.8758], ["Ti", "4a", 0, 0, 0], ["Te", "4c", 0.178, 0.25, 0.0413], ["Te", "4c", 0.3624, 0.25, 0.4169], ["Te", "4c", 0.4591, 0.25, 0.6233], ["Te", "8d", 0.0794, 0.5004, 0.3991], ["Te", "8d", 0.1914, 0.0007, 0.7313]], "relaxed_in": "r²SCAN+rVV10", "starting_structure": "a calculated one from the Materials Project"}, "ground_state": {"method": "r²SCAN+rVV10", "program": "dft", "energy_above_hull_meV_per_atom": 0, "band_gap_eV": 0.0, "band_gap_with_spin_orbit_eV": 0.0, "magnetic_order": "ferromagnetic", "kind_of_order_is_decided_in_this_method": false}, "notes_on_the_results": {"notes": ["Neither spin has a gap at the Fermi level in HSE06.", "HSE06's state is the lower of two that were found with the d or f orbitals filled differently, by 13 meV per atom.", "The remaining notes are on the crystal's structure and ground state.", "The ground state's moments on uranium are the spins alone, without the orbital moments that spin–orbit coupling brings. The real moments on uranium, and their order, may be quite different, and in many such metals they vanish.", "The magnetic order is undecided, since the lowest states are too close to rank with confidence."]}, "run_times": {"this_property": ["HSE06 single point with band energies, 3 runs (44 atoms, 4 k-points, bands at 3 k-points, spin-polarised): 60 min to 2.0 h each on 32 vCPUs, summing to 4.2 h.", "PBEsol+U single point, 3 runs (44 atoms, 4 k-points, spin-polarised): 69 s to 15 min each on 16 vCPUs (Intel Xeon), summing to 17 min.", "PBEsol+U search for the lowest filling of the orbitals (44 atoms, 4 k-points, spin-polarised, light settings): 28 min on 16 vCPUs (AMD EPYC).", "HSE06 single point with band energies, with its SCF unconverged, 3 runs (44 atoms, 4 k-points, bands at 3 k-points, spin-polarised): 8.5 to 12 min each on 32 vCPUs (AMD EPYC), summing to 30 min.", "Together these used 162 vCPU-hours."]}}